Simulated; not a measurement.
{"title": "Selective deposition: the packing of a layer of tBuCOOH [pivalic acid] on bare Mo(110)", "series": [{"series": "Selective deposition: a layer of tBuCOOH [pivalic acid] on each surface", "what_changes": "the surface"}, {"series": "Selective deposition: a layer of each inhibitor on bare Mo(110)", "what_changes": "the inhibitor"}], "layer": "a layer of C₅H₉O and O from tBuCOOH, held by C–Mo and O–Mo bonds", "equation": "tBuCOOH → C₅H₉O* + O* + ½ H₂", "notation": "A star marks what is bound to the surface. The bonds to the face that are named or listed are only those of each molecule's largest fragment.", "method": {"slab": "The slab was cut from the bulk crystal, with 4 atomic layers. The lowest 2 are held at the bulk's places. Its pattern was then repeated in a wider cell. For this record DFT relaxed all but the 44 held atoms of the slab's 88 (Mo₈₈), in a periodic cell of 12.96 by 13.34 Å at 117° (1.54 nm²) that is 25 Å high.", "dft": "Plane-wave PAW DFT, with a cutoff of 540 eV (around which the plane waves fade out), a 2×2 mesh of k-points shifted from Γ by 0.5 and 0.5 of a step, Gaussian smearing of 0.2 eV and a dipole correction. Each gas is one molecule in a box, at the same cutoff. Structures were converged on r²SCAN+rVV10's own forces, nearly always to 0.04 eV/Å, and to 0.1 unless a doubt says otherwise, by our optimiser, in which a learned potential only chooses the next point. Each energy is then a single point with a search for lower electronic states, magnetic ones included. The values in optB88-vdW, rev-vdW-DF2 and RPBE are such single points on r²SCAN+rVV10's structures, and not those methods' own minima or saddles. RPBE has no dispersion term, so can put a state that dispersion binds, as it does a large adsorbed molecule, far too high.", "form": "Its form is the product of a first reaction on the clean face: scission of its O–H bond, in whose relaxed product other bonds changed too (C–O parted). Our rule on r²SCAN+rVV10's rates picked it as the likeliest to last, of the forms that were calculated. The hydrogen that it leaves on the face is taken to go as H₂, with no barrier calculated. The fragment may well go on to lose more, which this layer leaves out.", "search": "Molecules were added one at a time, from 501 starts in all, which the potential PET-MAD (PET-MAD-S 1.6, learned from r²SCAN without spin), with D3(BJ) added, relaxed and ranked. The molecules could change their sites, and evenly spaced starts were tried too. The best were also annealed from 450 K with a second learned potential. At each listed coverage DFT took a few steps from the best few of each search, and relaxed the lowest. A lower packing may exist."}, "known_errors": ["This method's transition states missed our check against measurements: r²SCAN+rVV10 put 18 of 19, mostly of small molecules on silicon and metals, lower against the gas than experiments do, and was off by 0.38 eV on average (76% of their mean size, or 3.7 decades in a rate at 250 °C), and rev-vdW-DF2 by 0.30 eV (59%). A second check judged r²SCAN+rVV10's mean errors by pass marks that we fixed beforehand. Its measurements are mostly of small molecules, and its desorptions mostly of weakly bound ones, near 200 K. The 55 free-energy barriers to desorption from metals were 22% off, mostly too high, which passes, but is no better than guessing one value for all (rev-vdW-DF2 was 30% off, mostly too low, and misses). Without Au and Ag r²SCAN+rVV10's error is 32%, which would miss. The 31 on bare oxides and graphite were 18% off, which passes (rev-vdW-DF2 was 29% off, and misses). The 20 prefactors of desorption were 1.5 decades off, mostly too high, which only just passes, but is no better than guessing one value for all. The 16 free-energy barriers to a first reaction on metals were 26% off, mostly too low, which misses (rev-vdW-DF2 was 26% off, mostly too low, and misses). The 14 free-energy barriers to a layer's decomposition on metals were 51% off, mostly too high, which misses, and is no better than guessing one value for all (rev-vdW-DF2 was 50% off, and misses). The worst was four times too high, in a perfect layer that left its fragments no free site, and 3 more layers gave no value. The 10 chances that a precursor reacts at a collision were 4.2 decades off, too high in 8, which misses, and is no better than guessing one value for all (rev-vdW-DF2 was 4.0 decades off, too high in 8, and misses). About half of those references are our estimates from the dose that saturates a face, whereas the calculation is for its best site. The 12 chances that H₂ or CH₄ reacts at a collision with a metal were 1.6 decades off, too high in 12, which passes (rev-vdW-DF2 was 1.0 decades off, too high in 10, and passes). The 43 full layers' densities were 27% off, which misses. On metals the outcome was right for 42 of 43 molecules that react on heating, and 18 of 27 that leave whole, which misses. Another 5 of its slowest cases hadn't ended. No rate was checked for a precursor of Mo, Ru or Hf, on a native oxide, or for any precursor on a layer.", "Of 30 random early layers that were searched again, twice as hard and from another seed, 28 (nine on conductors) were compared in r²SCAN+rVV10, as the other two had since been given another form. The full layer's count changed in 10 (36%), by one molecule in seven and by two in three, so its density is rough. At the same coverage the mean energy of adding moved by 0.05 eV on average (4% of its mean size), either way. The first molecule's moved by over 0.1 eV in five, and by 0.69 eV (32%) at most.", "Every molecule takes one form, that of the first on the clean face, and counts only if it lies about as close to the face as that. Later reactions, such as further bonds to the face or cross-links, are left out, as are the barriers to adding each molecule. The cell holds a whole number of molecules, so the density comes in steps of 0.65 per nm². A real layer has disorder and gaps that so small a cell can't show.", "Energies are electronic ones, extrapolated to no smearing, with no zero-point, thermal or entropy terms and no spin–orbit coupling. They hold for this slab and coverage, and the slab's size wasn't varied for this case.", "These are calculated steps on ideal slabs, and no forecast of whether or where a film grows, even where the methods agree. A rule that we built on such steps called 22 of 50 published cases of selective deposition rightly (44%), where always saying “no selectivity” gets 25."], "doubts": ["Some of these results are doubtful; see the notes after them."], "coverages": {"about": "An energy of adding is the equation's, for each molecule that was added since the row before, and is negative where that is favourable. Heights are those of each molecule's top atom above the clean face's four highest heavy atoms. The hidden share and the widest opening (a circle's diameter) are of the molecules' van der Waals spheres, seen from straight above. The spacing is the mean distance to the nearest molecule's foot. Charges are Bader's, for each molecule's largest fragment. All but the energies are r²SCAN+rVV10's.", "in_order": [{"molecules": 0, "per_nm2": 0.0, "dipole_e_Å": 0.1, "work_function_eV": 4.76}, {"molecules": 1, "per_nm2": 0.7, "energy_of_adding_eV": {"r²SCAN+rVV10": -4.25, "rev-vdW-DF2": -3.93, "optB88-vdW": -4.0, "RPBE": -2.33}, "bonds_to_the_face": {"C–Mo": {"for_each_molecule": 3.0, "mean_Å": 2.28}, "O–Mo": {"for_each_molecule": 3.0, "mean_Å": 2.21}}, "heights_Å": [4.8], "spacing_Å": 13.0, "hidden_share": 0.25, "widest_opening_Å": 8.7, "charge_e": -1.2, "dipole_e_Å": 0.46, "work_function_eV": 4.33}, {"molecules": 2, "per_nm2": 1.3, "bonds_to_the_face": {"C–Mo": {"for_each_molecule": 3.0, "mean_Å": 2.28}, "O–Mo": {"for_each_molecule": 3.0, "mean_Å": 2.2}}, "heights_Å": [4.8, 4.8], "spacing_Å": 6.3, "hidden_share": 0.49, "widest_opening_Å": 5.1, "charge_e": -1.23, "dipole_e_Å": 0.72, "work_function_eV": 4.02}, {"molecules": 3, "per_nm2": 2.0, "bonds_to_the_face": {"C–Mo": {"for_each_molecule": 3.0, "mean_Å": 2.28}, "O–Mo": {"for_each_molecule": 3.0, "mean_Å": 2.2}}, "heights_Å": [4.8, 4.8, 4.8], "spacing_Å": 5.6, "hidden_share": 0.71, "widest_opening_Å": 3.5, "charge_e": -1.22, "dipole_e_Å": 0.87, "work_function_eV": 3.82}, {"molecules": 4, "per_nm2": 2.6, "is": "the full layer", "bonds_to_the_face": {"C–Mo": {"for_each_molecule": 2.8, "mean_Å": 2.29}, "O–Mo": {"for_each_molecule": 2.8, "mean_Å": 2.19}}, "heights_Å": [4.9, 4.9, 5.0, 5.0], "spacing_Å": 5.0, "hidden_share": 0.9, "widest_opening_Å": 1.4, "charge_e": -1.16, "dipole_e_Å": 0.89, "work_function_eV": 3.79}, {"molecules": 5, "per_nm2": 3.3, "is": "one more than the full layer", "bonds_to_the_face": {"C–Mo": {"for_each_molecule": 2.8, "mean_Å": 2.31}, "O–Mo": {"for_each_molecule": 2.8, "mean_Å": 2.21}}, "heights_Å": [4.7, 4.9, 5.1, 5.1, 5.2], "spacing_Å": 4.8, "hidden_share": 0.97, "widest_opening_Å": 1.0, "charge_e": -1.06, "dipole_e_Å": 0.95, "work_function_eV": 3.71}]}, "full_layer": {"criterion": "By our own criterion the layer is full once further molecules would each gain over 2.0 eV less than the first, on average. That is, roughly and within bounds of our own, how much more weakly a molecule could bind and still be taken up and stay at 200 °C.", "molecules": 4, "per_nm2": 2.6, "count_by_each_method_among_the_listed_coverages": {"r²SCAN+rVV10": 4, "rev-vdW-DF2": 4, "optB88-vdW": 4, "RPBE": 4}}, "values": [{"quantity": "the energy of adding the first molecule", "eV": {"r²SCAN+rVV10": -4.25, "rev-vdW-DF2": -3.93, "optB88-vdW": -4.0, "RPBE": -2.33}, "agreement": "The slab's 3 methods with dispersion agree on the sign, and span 0.32 eV, or 8% of r²SCAN+rVV10's value. RPBE, without dispersion, has the same sign as r²SCAN+rVV10."}, {"quantity": "the mean energy of adding a molecule, up to the full layer", "eV": {"r²SCAN+rVV10": -4.09, "rev-vdW-DF2": -3.75, "optB88-vdW": -3.87, "RPBE": -1.97}, "agreement": "The slab's 3 methods with dispersion agree on the sign, and span 0.34 eV, or 8% of r²SCAN+rVV10's value. RPBE, without dispersion, has the same sign as r²SCAN+rVV10."}], "notes": ["On a 3×3 mesh of k-points, r²SCAN+rVV10 moves the first molecule's energy by +0.00 eV (0%).", "On a 3×3 mesh of k-points, r²SCAN+rVV10 moves the full layer's mean energy by +0.00 eV (0%)."], "structure": {"about": "The full layer as r²SCAN+rVV10 relaxed it, in Å, without the hydrogens on carbon. The vacuum lies along +z.", "cell_in_the_plane": [[12.96, 0.0], [-6.1, 11.86]], "molecules": ["C 3.36 3.57 15.84; C 2.20 2.59 15.67; C 0.90 3.23 16.16; C 2.50 1.32 16.48; C 2.04 2.21 14.20; O 1.07 1.19 14.06; O 1.84 6.44 13.80", "C 10.07 9.47 16.53; C 11.31 9.19 15.68; C 11.97 7.88 16.14; C 12.32 10.34 15.85; C 10.90 9.06 14.21; O 9.85 8.12 14.07; O 8.74 0.04 13.86", "C 4.31 8.63 16.40; C 5.68 8.42 15.73; C 6.39 7.21 16.35; C 6.53 9.67 15.92; C 5.48 8.15 14.24; O 4.58 7.08 14.06; O 6.38 2.14 13.81", "C 7.55 3.69 16.08; C 9.05 3.56 15.84; C 9.56 2.24 16.43; C 9.76 4.74 16.54; C 9.46 3.66 14.36; O 10.83 3.56 14.27; O 2.25 9.20 13.87"], "atoms_of_the_face_that_they_are_bonded_to": "Mo 6.14 6.49 12.64; Mo 4.25 11.48 12.65; Mo 3.88 8.78 12.70; Mo 3.44 5.89 12.66; Mo 8.07 1.63 12.75; Mo 1.55 10.71 12.66; Mo 1.13 8.04 12.66; Mo 0.72 5.35 12.56; Mo 5.82 3.76 12.64; Mo 5.31 1.01 12.57; Mo -1.14 10.26 12.64; Mo -1.49 7.55 12.62; Mo -1.78 4.87 12.63; Mo 3.10 3.27 12.63; Mo 2.72 0.53 12.67; Mo -3.77 9.75 12.68; Mo 8.74 7.01 12.60; Mo 8.44 4.42 12.67; Mo 0.46 2.74 12.60; Mo -0.01 0.01 12.60; Mo 6.46 9.26 12.66; Mo 10.66 2.25 12.66"}, "notes_on_the_results": {"doubts": ["A lone molecule's first product reacted further as DFT relaxed it, and the layer is of what it became. In a crowded layer that might not happen."]}, "run_times": ["search for a layer's packing with the learned potential PET-MAD and D3(BJ), 6 runs (104 to 184 atoms): 265 to 736 s each on 32 vCPUs (AMD EPYC, Intel Xeon).", "r²SCAN+rVV10 relaxation, with the learned potential PET-MAD choosing the steps, 3 runs (88 to 136 atoms): 86 to 224 s each on 16 vCPUs (AMD EPYC).", "r²SCAN+rVV10 single point, with a search for lower electronic states, 10 runs (88 to 184 atoms): 782 to 1,824 s each on 16 vCPUs (AMD EPYC).", "anneals by molecular dynamics, and relaxations with a learned potential, and not DFT, 6 runs (104 to 184 atoms): 110 to 145 s each on one shared H100.", "r²SCAN+rVV10 start of a relaxation, with the learned potential PET-MAD choosing the steps, 30 runs (104 to 184 atoms): 129 to 490 s each on 16 vCPUs (AMD EPYC, Intel Xeon).", "r²SCAN+rVV10 relaxation of a molecule in the DFT code, with the learned potential PET-MAD choosing the steps, 2 runs (2 to 17 atoms): 11 to 28 s each on 8 vCPUs (AMD EPYC).", "r²SCAN+rVV10 single point of a molecule in the DFT code, with a search for lower electronic states, 2 runs (2 to 17 atoms): 20 to 29 s each on 8 vCPUs (AMD EPYC).", "search for a layer's weakest molecule with the learned potential PET-MAD and D3(BJ) (152 atoms): 25 s on 16 vCPUs (AMD EPYC).", "rev-vdW-DF2 single point, with a search for lower electronic states, 7 runs (88 to 168 atoms): 420 to 1,467 s each on 16 vCPUs (AMD EPYC, Intel Xeon).", "optB88-vdW single point, with a search for lower electronic states, 7 runs (88 to 168 atoms): 450 to 728 s each on 16 vCPUs (AMD EPYC, Intel Xeon).", "RPBE single point, with a search for lower electronic states, 7 runs (88 to 168 atoms): 477 to 854 s each on 16 vCPUs (AMD EPYC, Intel Xeon).", "rev-vdW-DF2 single point of a molecule in the DFT code, with a search for lower electronic states, 2 runs (2 to 17 atoms): 18 to 24 s each on 8 vCPUs (AMD EPYC).", "optB88-vdW single point of a molecule in the DFT code, with a search for lower electronic states, 2 runs (2 to 17 atoms): 16 to 24 s each on 8 vCPUs (AMD EPYC).", "RPBE single point of a molecule in the DFT code, with a search for lower electronic states, 2 runs (2 to 17 atoms): 9 to 20 s each on 8 vCPUs (AMD EPYC).", "r²SCAN+rVV10 single point, with a search for lower electronic states, 2 runs (104 to 152 atoms): 616 to 1,718 s each on 32 vCPUs (AMD EPYC, Intel Xeon)."]}